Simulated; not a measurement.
{"material": "amorphous Ga₂O₃", "defect": "interstitial Li", "method": "These results are calculated by density functional theory, in the hybrid HSE06 unless a key names another functional. The film is modelled by 6 periodic cells, with no surface, which were chosen from 8 for a low energy and a wide gap. First the learned potential PET-MAD-S 1.6 quenched them from the melt at about 50 K/ps, with springs to keep hot anions from pairing. r²SCAN then aged each by keeping whichever of over 100 local disturbances lowered it, and r²SCAN+rVV10 relaxed it to zero stress. Plain r²SCAN then relaxed its atoms once more. Each site is a random hollow of a cell. The film only relaxes about the defect, and isn't melted or annealed with it, so an impurity that was there during growth may be bonded otherwise. The search can move the defect by a bond or more, and to another place at each charge. Our plane-wave PAW DFT code relaxed each charge at fixed volume and spin, first in r²SCAN (500 eV) from distorted starts and from the neighbouring charges' structures, and then in HSE06 (450 eV) from the best of those, at the k-point (¼, ¼, ¼), with Γ too for the band edges. Spin–orbit coupling and zero-point motion are left out. Charged cells have Kumagai and Oba's correction, and vertical levels that of Gake et al., both in our own code, with the film's dielectric constants from perturbation theory in r²SCAN, at Γ in one to three of its cells.", "known_error": "In our tests, mostly on vacancies, H and main-group guests in oxides and nitrides, a site's thermodynamic level in HSE06 moved by 0.05 eV in VASP at the same structures (root mean square), by 0.2 in a cell four times as large, and by 0.2 with 60% more starts, which moved a mean of six sites by 0.1. Most hardly moved, and a few by 1 eV or more. Those starts moved HSE06's vertical levels by 0.4 eV, and formation energies in both HSE06 and r²SCAN by 0.2, apart from two sites in Si₃N₄. Where we compared them, HSE06's gaps of such cells lay from about 1.5 eV under measured ones (SiO₂ and AlN) to about 1 over (Nb₂O₅), so whether a level near an edge is in a real film's gap isn't settled.", "check_against_measurements": "In HSE06, eleven vertical levels in amorphous oxides were 0.9 eV from measured absorption, photoemission and detrapping energies (root mean square), which misses our bar of 0.6, though an absorption also has the attraction that these leave out. The error in a change was 1.2 eV, against 2.1 for predicting none. HSE06's thermodynamic levels in two silicate glasses failed against redox potentials in melts: under 80% of pairs were in order, and changes were worse than predicting none. A melt compensates each charge and these cells don't, and the errors follow the defect's charge, by about 1 eV for each unit.", "definitions": "A level is the Fermi level at which two relaxed charges are equal in energy, whatever barrier lies between them. A vertical level keeps the atoms of its first charge, and has no attraction between electron and hole. Each method's edges are its own highest filled and lowest empty levels of the same cell with nothing added. They can be tail states, and they and the film's own traps can lie on the miscoordinated atoms that a fast quench leaves. U is the level at which a charge gains an electron less that at which it loses one. It is given only at sites where every carrier is on or beside the defect, and the spin on the Li changes in both steps with no bond between anions made or broken, so its mean needn't be the difference of the mean levels. A carrier counts as spread if under about half of it lies in a sphere of 15 atoms' volume. So small a cell can't hold a shallow, hydrogen-like state. A state with no unpaired electron is spin-restricted. Each method has its own state of each charge, which is the lowest that it found, except that one with a spread carrier has to be 0.7 eV lower to count, and one with a carrier trapped elsewhere 0.5 eV. Charges that weren't tried can be lower, as the film itself can trap further carriers. A bond is any contact within 0.45 Å of the covalent radii's sum that no third atom bridges at over 80°. Formation energies have the Fermi level at the method's own valence edge, and exchange atoms with bcc Li. They leave out what the glass itself gained, where undoing the defect shows a gain. If the Li held all the change, its formal valence would be the charge. An atom's spin or share is that in its Voronoi cell.", "charges_tried": ["+1", "0"], "site": "5 of 6", "place_angstrom": [3.09, 8.66, 0.19], "the_host_cells_atoms_by_number_of_bonds_in_r2scan": {"Ga": {"4": 17, "5": 22, "6": 3}, "O": {"2": 1, "3": 54, "4": 8}}, "structure_before_relaxing_made_from_the_r2scan_host": {"lattice_angstrom": [[10.882, 0.037, -0.084], [0.038, 10.499, -0.013], [-0.081, -0.012, 10.532]], "positions_angstrom": {"Ga1": [6.39, 2.27, 8.42], "Ga2": [7.03, 3.82, 4.78], "Ga3": [2.25, 4.35, 4.91], "Ga4": [0.13, 8.71, 8.74], "Ga5": [3.5, 2.39, 10.21], "Ga6": [4.71, 9.32, 2.86], "Ga7": [4.74, 5.57, 3.38], "Ga8": [6.81, 8.85, 5.44], "Ga9": [7.49, 9.39, 2.06], "Ga10": [9.65, 9.71, 4.56], "Ga11": [5.75, 0.45, 0.28], "Ga12": [3.3, 2.16, 6.96], "Ga13": [8.71, 1.4, 6.09], "Ga14": [9.72, 4.22, 1.78], "Ga15": [6.18, 3.78, 1.15], "Ga16": [8.01, 6.52, 3.33], "Ga17": [10.08, 4.19, 5.67], "Ga18": [5.25, 7.58, 8.38], "Ga19": [0.63, 6.13, 3.08], "Ga20": [3.73, 9.44, 6.24], "Ga21": [4.33, 2.37, 3.46], "Ga22": [3.18, 7.29, 1.44], "Ga23": [5.77, 1.2, 5.47], "Ga24": [9.52, 2.74, 8.77], "Ga25": [3.07, 5.84, 9.56], "Ga26": [6.02, 7.25, 0.77], "Ga27": [4.87, 4.76, 6.8], "Ga28": [2.9, 10.19, 8.76], "Ga29": [0.58, 1.2, -0.06], "Ga30": [8.49, 0.08, 9.2], "Ga31": [8.65, 1.69, 1.49], "Ga32": [2.4, 0.4, 1.94], "Ga33": [0.32, 1.85, 3.88], "Ga34": [8.45, 7.88, 9.49], "Ga35": [7.88, 5.08, 9.71], "Ga36": [0.38, 5.89, -0.16], "Ga37": [10.35, 8.97, 1.28], "Ga38": [7.83, 6.4, 6.58], "Ga39": [0.29, 7.05, 6.09], "Ga40": [1.63, 9.01, 3.83], "Ga41": [1.24, 3.59, 8.26], "Ga42": [2.48, 4.13, 1.76], "O43": [3.3, 8.77, 4.62], "O44": [4.2, 0.75, 2.54], "O45": [6.68, 0.57, 9.2], "O46": [1.09, 10.23, 9.18], "O47": [3.31, 4.25, 0.1], "O48": [1.93, 6.86, 0.17], "O49": [5.47, 10.03, 6.07], "O50": [6.59, 7.87, 9.62], "O51": [7.78, 3.4, 8.97], "O52": [6.71, 4.86, 6.34], "O53": [6.95, 1.89, 6.66], "O54": [4.81, 3.92, 2.36], "O55": [4.06, 1.87, 5.28], "O56": [8.02, 7.46, 4.92], "O57": [10.19, 2.4, 2.28], "O58": [9.59, 5.05, 0.06], "O59": [0.23, 2.86, 9.76], "O60": [0.67, 10.34, 1.18], "O61": [6.36, 7.61, 6.83], "O62": [7.96, 3.42, 1.56], "O63": [9.43, 1.32, -0.16], "O64": [10.18, 0.94, 4.99], "O65": [4.86, 3.08, 7.71], "O66": [0.5, 3.53, 4.64], "O67": [2.97, 9.03, 2.12], "O68": [3.84, 8.72, 7.99], "O69": [7.64, 7.46, 1.82], "O70": [0.21, 8.63, 5.06], "O71": [11.5, 7.93, 2.47], "O72": [10.33, 7.66, 10.18], "O73": [4.34, 5.92, 8.11], "O74": [3.88, 0.43, 10.1], "O75": [8.68, 3.15, 5.12], "O76": [9.2, 9.07, 8.25], "O77": [1.01, 7.71, 7.57], "O78": [4.12, 4.98, 5.07], "O79": [0.69, 4.83, 1.65], "O80": [2.37, 3.75, 6.66], "O81": [9.24, 1.18, 7.84], "O82": [6.21, 2.33, 4.04], "O83": [9.22, -0.9, 2.78], "O84": [6.7, 5.23, 3.6], "O85": [2.81, 5.82, 2.65], "O86": [6.5, 5.37, 0.25], "O87": [10.45, 3.56, 7.34], "O88": [1.27, 6.02, 4.84], "O89": [5.7, 9.27, 1.15], "O90": [4.94, 7.18, 2.47], "O91": [2.6, 3.2, 3.38], "O92": [2.5, 2.25, 8.68], "O93": [1.51, 0.41, 3.61], "O94": [8.66, 9.34, 0.27], "O95": [6.35, 9.35, 3.68], "O96": [9.68, 5.94, 6.08], "O97": [2.8, 0.35, 7.02], "O98": [7.14, 0.73, 1.64], "O99": [4.34, 7.11, -0.1], "O100": [8.36, 6.29, 8.43], "O101": [9.62, 5.59, 3.08], "O102": [5.41, 2.44, 10.53], "O103": [2.17, 1.97, 0.94], "O104": [1.34, 5.28, 8.9], "O105": [8.18, 10.11, 5.59], "Li106": [3.09, 8.66, 0.19]}}, "gap_in_hse06_ev": 3.75, "gap_in_r2scan_ev": 2.52, "levels": [{"charges": "+1/0", "above_valence_edge_in_hse06_ev": null, "below_conduction_edge_in_hse06_ev": null, "notes_on_hse06": ["Here there is no value, as a carrier is spread over the cell at charge 0."]}], "states_in_hse06": [{"charge": "+1", "unpaired_electrons": 0, "lowest_of_the_charges_tried_at_fermi_levels": "throughout the gap", "formation_energy_in_r2scan_ev": -3.95, "correction_included_in_hse06_ev": 0.21, "bonds_of_the_added_Li": "O at 1.89, O at 1.89, O at 1.92, O at 2.03 Å", "unpaired_electrons_tried_in_either_method": [0], "starts": {"HSE06": 1, "r²SCAN": 6}, "largest_force_ev_per_angstrom": 0.034, "relaxed_positions_of_atoms_that_moved_over_0.15_angstrom": {"Ga22": [3.11, 7.23, 1.56], "Ga28": [2.82, 10.41, 8.63], "Ga40": [1.52, 9.03, 3.96], "O67": [3.1, 9.07, 1.88], "O83": [9.22, -1.07, 2.77], "O97": [2.75, 0.4, 6.87], "Li106": [4.1, 9.08, 0.11]}}, {"charge": "0", "unpaired_electrons": 1, "carriers": "some spread over the cell", "bonds_of_the_added_Li": "O at 1.89, O at 1.89, O at 1.92, O at 2.02 Å", "atoms_with_most_spin": [{"atom": "Ga27", "spin": 0.02, "from_the_added_atom_angstrom": 5.8, "bonds": "O at 1.84, O at 1.89, O at 1.89, O at 1.92 Å"}], "unpaired_electrons_tried_in_either_method": [1], "starts": {"HSE06": 2, "r²SCAN": 12}, "largest_force_ev_per_angstrom": 0.006, "relaxed_positions_of_atoms_that_moved_over_0.15_angstrom": {"Ga28": [2.82, 10.41, 8.62], "Ga40": [1.53, 9.03, 3.95], "O67": [3.1, 9.08, 1.86], "O97": [2.74, 0.4, 6.86], "Li106": [4.11, 9.09, 0.1]}}]}